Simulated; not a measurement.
{"formula": "RbLuCuS3", "space_group": "Cmcm", "property": "electric field gradients and quadrupole couplings", "method": {"name": "r²SCAN", "program": "dft", "known_error": "In our tests on 74 crystals, none a known magnet or with a U, 83 quadrupole couplings lay typically 10% from the measured ones, but small ones can be far off, and in four salts with nearly degenerate d orbitals Fe's Mössbauer splittings were mostly 1.6 to 3 times too large."}, "notes": ["The gradients are for atoms at rest. Vzz is the tensor's principal value of largest size. A coupling is the size of eQVzz/h, for the isotope's tabulated quadrupole moment Q (Stone, IAEA, INDC(NDS)-0833, 2021). A site's number counts its element's sites in the structure's order.", "Spin–orbit coupling is left out, which can move the gradients at and beside Lu. In our tests it moved some heavy elements' by next to nothing, and Bi's in Bi₂Se₃ by over half.", "The gradients are those of the magnetic state, whose order, uneven filling of the orbitals or slight distortion can give a site a gradient or an asymmetry that the structure's symmetry forbids. Where it makes a site's atoms differ, the largest is given. An NQR line leaves out the hyperfine field of that order, which would split it.", "The remaining notes are on the crystal's structure and ground state.", "r²SCAN can give a metal moments that are too large, or that the real one lacks, and can choose the wrong order."], "caution": "Some of these results are doubtful; see the notes after them.", "values": {"sites": {"Rb": {"Vzz_1e21_V_per_m2": 3.39, "asymmetry": 0.2, "isotope": "87Rb", "quadrupole_coupling_size_MHz": 10.9, "highest_NQR_line_MHz": 5.51}, "Lu": {"Vzz_1e21_V_per_m2": 8.47, "asymmetry": 0.37, "isotope": "175Lu", "quadrupole_coupling_size_MHz": 715, "highest_NQR_line_MHz": 151}, "Cu": {"Vzz_1e21_V_per_m2": 4.32, "asymmetry": 0.82, "Vzz_axis": "along a", "isotope": "63Cu", "quadrupole_coupling_size_MHz": 23.0, "highest_NQR_line_MHz": 12.7}, "S1": {"Vzz_1e21_V_per_m2": -5.66, "asymmetry": 0.63, "isotope": "33S", "quadrupole_coupling_size_MHz": 9.5, "highest_NQR_line_MHz": 5.06}, "S2": {"Vzz_1e21_V_per_m2": 5.81, "asymmetry": 0.17, "isotope": "33S", "quadrupole_coupling_size_MHz": 9.76, "highest_NQR_line_MHz": 4.9}}}, "structure": {"cell": {"a": 3.886, "b": 14.431, "c": 10.349}, "sites": [["Rb", "4c", 0, 0.2609, 0.25], ["Lu", "4a", 0, 0, 0], ["Cu", "4c", 0, 0.543, 0.25], ["S", "4c", 0, 0.9545, 0.25], ["S", "8f", 0, 0.3801, 0.5577]], "relaxed_in": "r²SCAN", "starting_structure": "a calculated one from the Open Quantum Materials Database"}, "ground_state": {"method": "r²SCAN", "program": "dft", "energy_above_hull_meV_per_atom": 39, "magnetic_order": "antiferromagnetic"}, "notes_on_the_results": {"notes": ["At Cu, a coarser mesh of k-points changes the gradient by 6%.", "By Löwdin's projections, Cu's d orbitals hold 9.58 electrons, and dxy + dx²−y² − (dxz + dyz)/2 − dz² is +0.07, with z along the axis of Vzz. These counts move charge from anions to cations, so they compare only between sites with like neighbours, and to about 0.03 electron. A positive imbalance makes Vzz more positive, but uneven p orbitals, which aren't counted, often outweigh it.", "At Rb, Lu, S1 and S2, a coarser mesh of k-points may change the gradient by up to a quarter, or by 0.04 × 10²¹ V/m² where it is small.", "Where the asymmetry is near 1, Vzz's sign and axis say little."]}, "run_times": {"this_property": ["r²SCAN single point with electric field gradients, 2 runs (24 atoms, spin-polarised): 2.2 min (168 k-points) and 3.9 min (360 k-points) on 16 vCPUs (Intel Xeon).", "r²SCAN single point (24 atoms, 160 k-points, spin-polarised): 66 s on 16 vCPUs (AMD EPYC).", "Together these used 1.9 vCPU-hours."]}}